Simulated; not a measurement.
{"formula": "Y4GaSe3", "space_group": "Pm-3m", "property": "Bader charges", "method": {"name": "r²SCAN, with Bader's analysis of the density", "program": "our DFT code", "known_error": "In our tests on over 100 crystals, our DFT code's and VASP's mean charges of an element differed by 0.01 e in the median, and by about 0.3 e at most, in perchlorates, where our DFT code's match a calculation with all the electrons."}, "notes": ["Sites are numbered by element in the order of the structure's list, and are given only where an element's atoms differ by 0.05 e or more.", "A Bader charge is not an oxidation state: in a salt it's usually smaller, and in an alloy it also counts how the atoms share the space.", "Our own script averages the atoms' charges, and gives any maximum of the density on a bond between two like atoms of a non-metal or metalloid to those atoms.", "Electrons between the atoms, as in an electride, count as an atom's unless the density has a maximum there."], "structure": {"cell": {"a": 5.798}, "sites": [["Y", "1a", 0, 0, 0], ["Y", "3c", 0, 0.5, 0.5], ["Ga", "1b", 0.5, 0.5, 0.5], ["Se", "3d", 0.5, 0, 0]], "relaxed_in": "r²SCAN", "starting_structure": "a calculated one from the Alexandria database"}, "values": {"mean_charges_e": {"Y": 1.69, "Ga": -1.94, "Se": -1.6}, "charges_of_unlike_sites_e": {"Y1": 1.79, "Y2": 1.65}, "mean_basin_volumes_Å3": {"Y": 16.4, "Ga": 34.2, "Se": 31.7}}, "ground_state": {"method": "r²SCAN", "program": "our DFT code", "energy_above_hull_meV_per_atom": 4, "magnetic_order": "none"}, "run_times": {"this_property": ["Our DFT code, r²SCAN single point with Bader charges (8 atoms, 500 k-points): 11 s on 4 vCPUs (AMD EPYC)."]}}